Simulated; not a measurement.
{"fragment": "Si", "formula": "Si", "covered_by": "Si*, 22 in the cell, or 14.1 a nm²", "face": "CoSi(100)", "about": "Part of a network of reactions for the thermal atomic layer deposition of CoSi on itself. The slab was cut from the crystal at rev-vdW-DF2's lattice (a = 4.419 Å), and is 7.5 Å thick, with its lowest 50% of atoms held and Co and Si outermost. In rev-vdW-DF2 it had the lowest surface energy, by only 1 to 3%, of 29 endings of 6 low-index faces that aren't polar, each in its smallest cell, at chemical potentials midway between those of the film's equilibria with its two neighbouring solids. In rev-vdW-DF2's tests of this slab with Cl, CO and an adatom, a finer k-mesh than the energies' moved an energy of adsorption by up to 0.008 eV (0.5%), a wider cell (where the site was the same) by 0.005 eV (0.3%), and more held layers by 0.01 eV (0.7%), where the percentages are of those energies' mean size. The clean slab has no moment in rev-vdW-DF2, but r²SCAN+rVV10 has a magnetic state that is 20 meV an atom lower, which isn't used.", "method": "Plane-wave PAW DFT in our DFT code. rev-vdW-DF2 made the structures and vibrations, from starts that learned potentials proposed, and r²SCAN+rVV10, optB88-vdW and RPBE are single points on those structures. optB88-vdW is close kin to rev-vdW-DF2, so their agreement shows little. RPBE has no dispersion, so it binds large fragments too weakly, to the slab and to each other. A star marks what is adsorbed. Energies are electronic, with no zero-point energy unless they say so. PET-MAD ran with D3 dispersion. The slab is Co64Si64, with its lowest 64 atoms held, in a cell of 1.56 nm² by 25 Å, with a dipole correction. Its k-mesh is 2×2 shifted for structures and 2×2 shifted for energies, which are extrapolated from a Gaussian smearing of 0.2 eV. Each energy had a search for lower electronic states. rev-vdW-DF2's also tested for a magnet, and the other methods have spin only where it found one. In a bond or a structure the slab's atoms are marked (s) and the layer's (l), and z is from the slab's highest atom under the layer alone. Atoms count as bonded within 1.22 times the sum of their covalent radii plus 0.1 Å, and hollows of different stacking aren't told apart. Wavenumbers are with the slab held still, so by the reduced mass the stretch of a bond to one of its atoms is too low, by up to about half where that atom is much the lighter. The layer is held still too, so the stretch of a heavy atom's bond to one of its light atoms can be several times too low. The layer serves as the surface. Its atoms stay near their places in the lowest arrangement found in which all touch the slab, and none of the slab's moves by over about 1.8 Å. Each energy is taken against that layer alone. Whatever the equation names is added to the whole layer. Whether such a layer would form, or last at a process's temperature, isn't tested here.", "the_layer_alone_in_rev-vdW-DF2": {"copies_by_their_bonds": {"Si to 1 Co and 1 Si": 10, "Si to 2 Co and 2 Si": 4, "Si to 2 Co and 3 Si": 2, "Si to 1 Co": 2, "Si to 2 Co and 1 Si": 2, "Si to 1 Si": 2}, "contacts_of_bonding_length_between_copies": {"Si–Si": 30}}, "known_errors": ["Against 9 binding energies of H, O and small molecules on Ru, Rh and Ir, derived from measurements, the mean absolute error was 0.33 eV (29% of the mean size) in rev-vdW-DF2, 0.49 (43%) in r²SCAN+rVV10, 0.33 (29%) in optB88-vdW and 0.29 (25%) in RPBE. In rev-vdW-DF2, all of them were too strong. RPBE's error is mostly that of NH₃ and two alkanes, which it binds too weakly or not at all. In rev-vdW-DF2, 7 differences between them of over 0.2 eV (0.61 on average) were 25% off, and 100% had the right sign. So rev-vdW-DF2 missed our pass mark (0.2 eV and 25%, with differences under 50% off and 85% right in sign). Trends between faces are barely tested. No measured case had a halogen, a precursor or a large ligand, or was on Mo or a compound.", "No measured case had B, Si, P, a bare cluster or a C–C scission, and the error in an energy of formation grows with each atom.", "That check is of clean faces. Among spectators only two values were checked, water's binding among O on Ru and CO's barrier to burning among O on Rh (with 0.44 of a layer, against the measured 0.5), and the mean absolute error was 0.18 eV (20% of the mean size) in rev-vdW-DF2, 0.33 (37%) in r²SCAN+rVV10, 0.18 (21%) in optB88-vdW and 0.27 (30%) in RPBE. These are too few for a pass.", "A lower arrangement may exist. A fragment that is no step's reactant has seldom had such a start.", "Of 161 random states and tops on covered faces, a search twice as long from another seed found one lower by over 0.1 eV for 29 (18%), by 1.12 eV at most, and only a higher one for 25. It found one for 1 of the 2 that had none.", "In 14 random cases with no spin in the narrower cells, VASP's r²SCAN+rVV10 gave the saddles' heights over their two ends within 0.008 eV of this program's on average (1.0% of their mean size), and 0.04 eV at worst."], "search": "The learned potential PET-MAD relaxed 32 starts. Another learned potential relaxed the lowest again, with more starts. DFT relaxed 3 of the proposed structures.", "reaction": "SiH4(g) → Si* + 2 H2(g)", "its_energy_eV": {"covered": {"rev-vdW-DF2": 0.0, "r²SCAN+rVV10": 0.08, "optB88-vdW": 0.06, "RPBE": 0.13, "range": "0.13 eV, of values near zero (0.08 eV without RPBE)", "signs": "too near zero to tell"}, "clean": {"rev-vdW-DF2": -0.31, "r²SCAN+rVV10": -0.26, "optB88-vdW": -0.15, "RPBE": -0.05}}, "rise_from_the_clean_face_eV": {"rev-vdW-DF2": 0.3, "r²SCAN+rVV10": 0.34, "optB88-vdW": 0.21, "RPBE": 0.18, "range": "0.16 eV, 62% of their mean size (0.13 eV without RPBE)", "signs": "agree"}, "in_rev-vdW-DF2": {"bonded": "Si to 3 Si", "bonded_on_the_clean_face": "Si to 3 Co and 2 Si", "bonds_to_the_slab_Å": {"Si1–Si(l)": [2.35, 2.4, 2.4]}, "bader_charge_e": 0.24, "work_function_eV": {"the_layer_alone": 4.49, "with_it": 4.61}, "wavenumbers_cm-1": "206 231 331", "structure_Å": "Si1 0.00 0.00 3.82; Si(l) 0.68 1.28 1.97; Si(l) 0.83 -1.24 1.93; Si(l) -1.83 0.30 2.28"}, "notes": ["Some of the clean face's values are from a cell of another width."], "notes_on_the_results": {"doubts": ["In rev-vdW-DF2 1 of 3 starts of Si* didn't stay as they were. The lowest of those moved an atom of the surface by 1.7 Å, 0.12 eV above the given state."]}, "run_times": ["a search for a fragment's layers with the learned potential PET-MAD (160 atoms): 7,965 s on 16 vCPUs (AMD EPYC).", "anneals by molecular dynamics, and relaxations with a learned potential, and not DFT (150 atoms): 121 s on one shared H100.", "relaxations with a learned potential, and not DFT, 2 runs (150 to 151 atoms): 2 to 6 s each on one shared H100.", "rev-vdW-DF2 relaxation of a slab in our DFT code, 8 runs (150 to 151 atoms): 144 to 285 s each on 16 vCPUs (AMD EPYC).", "rev-vdW-DF2 single point on a slab in our DFT code, with a search for lower electronic states, 4 runs (150 to 151 atoms): 62 to 926 s each on 16 vCPUs (AMD EPYC).", "a search for a fragment's poses with the learned potential PET-MAD (151 atoms): 164 s on 16 vCPUs (AMD EPYC).", "r²SCAN+rVV10 single point on a slab in our DFT code, with a search for lower electronic states, 2 runs (150 to 151 atoms): 255 to 282 s each on 16 vCPUs (AMD EPYC).", "optB88-vdW single point on a slab in our DFT code, with a search for lower electronic states, 2 runs (150 to 151 atoms): 57 to 74 s each on 16 vCPUs (AMD EPYC).", "RPBE single point on a slab in our DFT code, with a search for lower electronic states, 2 runs (150 to 151 atoms): 45 to 63 s each on 16 vCPUs (AMD EPYC).", "rev-vdW-DF2 force constants of an adsorbate by finite differences in our DFT code (151 atoms): 192 s on 16 vCPUs (AMD EPYC)."]}